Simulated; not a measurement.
{"formula": "K3ZnH5", "space_group": "I4/mcm", "property": "surface energy and band edges", "of": {"face": "(1 1 0)", "termination": "half a plane of K2H2, with K at 0.75 Å beneath it as cut"}, "method": {"name": "r²SCAN on a slab, with HSE06 for the band edges that are marked so", "program": "dft", "known_error": "In our tests on ten faces, ionisation energies were on average 0.4 eV off in HSE06 and 0.8 in r²SCAN, and up to 1.1 and 1.7 too low (MgO), and seven faces' affinities 0.3 and 0.4 eV off on average, and up to 0.9 and 1.2; the surface energy is untested."}, "notes": ["The band edges are the crystal's own, and leave out the face's states in the gap.", "The cut leaves half of one plane on each side, and a face that ends in a whole plane can have very different values.", "The cut breaks 30.7 K–H (2.74 to 3.11 Å) bonds per nm², for the two new faces together.", "The slab is bare and stoichiometric. A learned potential (PET-OMat) chose its cut and starting positions, from which r²SCAN relaxed it, with its middle held. A reconstruction may have been missed.", "The remaining notes are on the crystal's structure and ground state.", "The gap in r²SCAN is typically 20 to 30% too narrow, by our tests."], "caution": "Some of these results are doubtful; see the notes after them.", "values": {"surface_energy_J_per_m2": 0.41, "ionisation_energy_eV": 4.34, "electron_affinity_eV": 0.17, "ionisation_energy_hse06_eV": 4.84, "electron_affinity_hse06_eV": 0.02, "gap_at_face_eV": 3.35, "filled_surface_states_above_valence_top_eV": 0.26, "empty_surface_states_below_conduction_bottom_eV": 0.56, "tensile_surface_stress_averaged_over_directions_N_per_m": -0.1, "outer_atoms_move_out_from_slab_middle_A": {"K": -0.33, "H": 0.08}}, "structure": {"cell": {"a": 7.462, "c": 11.124}, "sites": [["K", "4a", 0, 0, 0.25], ["K", "8h", 0.179, 0.679, 0], ["Zn", "4b", 0, 0.5, 0.25], ["H", "4c", 0, 0, 0], ["H", "16l", 0.125, 0.625, 0.3379]], "relaxed_in": "r²SCAN", "starting_structure": "a measured one, of the deuterated compound, from the Crystallography Open Database", "slab": {"atoms": 54, "thickness_A": 15.8, "surface_cell": {"a": 7.67, "b": 7.67, "gamma": 93.0}}}, "ground_state": {"method": "r²SCAN", "program": "dft", "energy_above_hull_meV_per_atom": 0, "magnetic_order": "none"}, "notes_on_the_results": {"notes": ["The lowest of the face's empty states lies only 0.73 eV under the vacuum level, and so may reach well outside the face.", "Another cut of this face gives 0.32 J/m², as the mean of its two sides.", "Another cut of this face, which the learned potential puts about as low or lower, wasn't calculated to the end or failed a check."]}, "run_times": {"this_property": ["The learned potential PET-OMat, first guess at the structure, which DFT may not use (18 atoms): 10 s on 4 vCPUs (AMD EPYC).", "The learned potential PET-OMat, screening and relaxations of candidate slabs, 3 runs (at most 128 atoms): from 2.1 min (1 face) to 7.9 min (12 faces) on 16 vCPUs (AMD EPYC), summing to 14 min.", "r²SCAN relaxation in a fixed cell, 8 runs (cell with vacuum): from 13 s (36 atoms, 9 k-points, 4 steps) to 50 s (108 atoms, 6 k-points, 4 steps) on 16 vCPUs (AMD EPYC), summing to 3.6 min.", "r²SCAN single point, 14 runs: from 8 s (36 atoms, 24 k-points) to 4.2 min (108 atoms, 32 k-points, cell with vacuum) on 16 vCPUs, summing to 9.4 min.", "r²SCAN single point, 6 runs: from 11 s (18 atoms, 45 k-points) to 39 s (54 atoms, 4 k-points, cell with vacuum) on 4 vCPUs (AMD EPYC), summing to 2.4 min.", "r²SCAN single point with band energies, 4 runs (cell with vacuum): from 31 s (54 atoms, 9 k-points, bands at 13 k-points) to 93 s (108 atoms, 6 k-points, bands at 17 k-points) on 16 vCPUs, summing to 3.5 min.", "r²SCAN single point with band energies, 2 runs (18 atoms, bands at 1 k-point): 6 s (16 k-points) and 6 s (3×3×3 k-mesh) on 4 vCPUs (AMD EPYC).", "HSE06 single point with band energies (18 atoms, 16 k-points, bands at 2 k-points): 11 s on 16 vCPUs (AMD EPYC).", "HSE06 single point, 4 runs (cell with vacuum): from 26 s (36 atoms, 4 k-points) to 60 s (54 atoms, 4 k-points) on 16 vCPUs (AMD EPYC), summing to 2.7 min.", "Together these used 9.1 vCPU-hours.", "These runs were for 5 cuts of its faces together."]}}